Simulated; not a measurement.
{"formula": "AgS2O7", "space_group": "P-1", "property": "lattice thermal conductivity", "of": {"temperature_K": 600}, "method": {"name": "the phonons' Boltzmann equation with three-phonon, four-phonon and isotope scattering but none by spins, and wave-like tunnelling between branches, on forces from r²SCAN", "program": "The DFT code, phono3py 4.13 and FourPhonon 1.3, with our own scripts for the force constants", "known_error": "In our tests near 300 K, some in PBEsol, crystals that were too anharmonic for this method or had imaginary modes came out at 0.3 to 4 times the measured value."}, "notes": ["The crystal is taken as perfectly ordered, and any mixing of its elements on one kind of site, as in a solid solution, would usually lower the conductivity, and greatly if their masses differ widely.", "The forces are those of the ferrimagnetic state that was calculated, at 0 K. Heat that the spins carry is left out, and so is their scattering of phonons. That scattering would lower the lattice's part, above all where the spins are disordered. In our test at 300 K, MnF₂, MnO and MnTe, and NiO and Fe₂O₃ with a U, came out at 0.7 to 1.4 times their measured conductivities, but Cr₂O₃ at 3.4 times.", "An element's sites are numbered in the order in which the structure lists them.", "Wavevectors q are in the reciprocal axes of the conventional cell.", "The remaining notes are on the crystal's structure and ground state.", "r²SCAN can choose the wrong magnetic order, or give one to a crystal that really has none."], "caution": "Some of these results are doubtful; see the notes after them.", "structure": {"cell": {"a": 5.218, "b": 6.884, "c": 8.715, "alpha": 90.74, "beta": 94.06, "gamma": 102.46}, "sites": [["Ag", "1a", 0, 0, 0], ["Ag", "1h", 0.5, 0.5, 0.5], ["S", "2i", 0.0433, 0.6344, 0.2548], ["S", "2i", 0.3224, 0.7462, 0.7933], ["O", "2i", 0.086, 0.2981, 0.6223], ["O", "2i", 0.1303, 0.8726, 0.8017], ["O", "2i", 0.1375, 0.779, 0.1398], ["O", "2i", 0.1796, 0.5267, 0.8507], ["O", "2i", 0.2483, 0.5256, 0.2978], ["O", "2i", 0.3626, 0.7233, 0.6301], ["O", "2i", 0.451, 0.2048, 0.1009]], "relaxed_in": "r²SCAN", "starting_structure": "a guess, made by putting other elements into another crystal's structure, and relaxing or resizing it with learned potentials"}, "values": {"conductivity_W_per_m_K": null}, "ground_state": {"method": "r²SCAN", "program": "dft", "energy_above_hull_meV_per_atom": 0, "magnetic_order": "ferrimagnetic"}, "notes_on_the_results": {"notes": ["The conductivity isn't settled, since the calculation gives its phonons a mean width of 17.8% of their frequencies, counting none as over 100%, which is too wide for the method, whose limit is 8%. That width may be the method's error, since the crystal has stiff bonds, with phonons up to 1328 cm⁻¹, and where such bonds swing, as in a molecular ion, this method can overstate four-phonon scattering. Without four-phonon scattering, whose calculated rates are unsure once they are so high, the mean width would be 5.1%. The fitted force constants give no imaginary phonon.", "The solution itself came to 0.90 W/(m K), as a mean over directions. That and the figures below may be far off, and count as no values. In our tests, crystals that were too anharmonic mostly came out at 0.4 to 0.9 times their measured conductivities, but CuI at 4 times. The force constants were fitted to the forces in 142 randomly displaced supercells, with Born charges found by perturbation theory with PBEsol+U, on the crystal as relaxed in that, with a U of 5 eV on Ag.", "By direction, the solution came to 0.90 W/(m K) along a, 0.91 along b and 0.98 along c, and its principal values are 0.64, 0.88 and 1.16. The lowest lies 38° from the normal to a and c.", "The heat capacity is 2.32 MJ/(m³ K). In displacements as large as classical thermal motion's, the cubic forces are 20% of the harmonic ones. The strongest bonds set that figure, which says little of a loosely held atom. Over all the modes, most of which carry little heat, the phonons' widths are on average 17.8% of their frequencies, and would be 5.1% without four-phonon scattering. Four-phonon collisions make 51% of the scattering of those that carry the heat.", "Half of the heat is carried by phonons below 44 cm⁻¹, and nine tenths below 511, in a spectrum that reaches 1328 and whose widest gap runs from 782 to 1023. Half is carried by free paths of over 2.0 nm, in modes that hold 1.1% of the heat capacity. Half is carried by phonons that are faster than 2.2 km/s, and half by those that live longer than 0.81 ps. These medians follow whichever modes still carry the heat, so more scattering can raise them.", "By frequency, in steps of 100 cm⁻¹ from zero, the shares of the heat are 73, 4, 8, 4, 0 and 8%, with 4% above 600. By branch, counted from the lowest at each wavevector, the first 6 carry 16, 26, 20, 4, 3 and 1%, and the other 54 together 30%.", "These are the 8 modes with the largest shares of the heat on this mesh of 315 wavevectors, each with its number of equivalent wavevectors, its frequency, speed and lifetime, and their joint share: branch 3 at q = (0, 1/7, 0), ×2, 24 cm⁻¹, 3.7 km/s, 5.0 ps, 3.8%; branch 2 at q = (1/9, 0, 0), ×2, 18 cm⁻¹, 3.8 km/s, 3.8 ps, 3.1%; branch 3 at q = (1/9, 0, 0), ×2, 28 cm⁻¹, 4.0 km/s, 2.8 ps, 2.5%; branch 2 at q = (0, 1/7, 0), ×2, 18 cm⁻¹, 2.5 km/s, 6.1 ps, 2.2%; branch 3 at q = (0, 0, 1/5), ×2, 31 cm⁻¹, 4.2 km/s, 1.7 ps, 1.9%; branch 2 at q = (0, 0, 1/5), ×2, 22 cm⁻¹, 3.0 km/s, 3.1 ps, 1.8%; branch 3 at q = (0, 1/7, 1/5), ×2, 46 cm⁻¹, 4.0 km/s, 1.6 ps, 1.3%; branch 2 at q = (1/9, −1/7, 0), ×2, 25 cm⁻¹, 2.9 km/s, 2.6 ps, 1.2%. The modes nearest Γ also stand for the longer waves that the mesh misses, so their shares, and those of the lowest frequencies, depend on the mesh. The four-phonon rates are sampled at random, so the lifetime and share of a mode that is scattered mostly that way can be far off.", "It would be 45% higher without four-phonon scattering, the same with one isotope of each element, and 1% lower by relaxation times, which treat every collision as resisting the flow. Tunnelling between modes gives 70% of it, or 0.63 W/(m K), which is left out of the shares of the heat above. Our own correction for the longest sound waves, which phono3py's mesh samples poorly, gives 4% of the conductivity. In grains of 100 nm, whose walls scatter every phonon, it is 0.88 W/(m K), or 98% as much. That includes 0.63 W/(m K) of tunnelling, which was calculated again with the walls' scattering added to the modes' widths. Of the heat in those grains, tunnelling aside, half is carried below 44 cm⁻¹ and nine tenths below 512, and the lowest three branches carry 61%. With tunnelling, the conductivity within such a grain is 0.88 W/(m K) along a, 0.89 along b and 0.97 along c. Tunnelling isn't calculated again for the mean values without four-phonon scattering and with one isotope of each element, but is held at 0.63 W/(m K).", "By the fitted force constants, the lowest optical mode at Γ is 56 cm⁻¹, with 66% of its kinetic energy on O (18% on O7 and 14% on O3) and 34% on S (23% on S2 and 11% on S1); and the lowest mode of the waves that double the cell, at q = (0, 1/2, 1/2), is 26 cm⁻¹, with 53% of its kinetic energy on Ag (34% on Ag2 and 19% on Ag1), 33% on O and 13% on S. Under 40 cm⁻¹ the fit can be off by tens of cm⁻¹, and can hide a weak instability. A mode can be low because its atoms are heavy, so these shares needn't show which atom is held most loosely.", "At 600 K its phonons are strongly damped. Heat then also shifts their frequencies, which is left out, and can change the value by a third or more. The widths and the four-phonon share may be too high, and the conductivity too low, since the crystal has stiff bonds, with phonons up to 1328 cm⁻¹, and where such bonds swing, as in a molecular ion, this method can overstate four-phonon scattering.", "A separate calculation of its harmonic spectrum, by frozen waves, found no imaginary mode at its own wavevectors.", "The remaining notes are on the crystal's structure and ground state.", "Its opposed Ag moments are equal, as in an antiferromagnet, and it counts as ferrimagnetic only because no symmetry relates their sites.", "Without a U, the gap in r²SCAN of a compound with moments on an open d shell can be several times too narrow."]}, "run_times": {"this_property": ["Drawing of randomly displaced supercells: 4 s on 4 vCPUs (AMD EPYC).", "r²SCAN single point, 146 runs (spin-polarised): from 14 s (60 atoms, 6 k-points) to 62 s (100 atoms, 12 k-points) on 16 vCPUs (AMD EPYC), summing to 72 min.", "PBEsol+U single point, 4 runs (20 atoms, spin-polarised): from 8 s (18 k-points, light settings) to 20 s (32 k-points) on 4 vCPUs (AMD EPYC), summing to 57 s.", "PBEsol+U single point, 2 runs (20 atoms, spin-polarised): 18 s (140 k-points) and 19 s (144 k-points) on 16 vCPUs (AMD EPYC).", "PBEsol+U search for the lowest filling of the orbitals, 2 runs (20 atoms, 12 k-points, spin-polarised, light settings): 9 to 11 s each on 4 vCPUs (AMD EPYC).", "PBEsol+U relaxation (20 atoms, 72 k-points, spin-polarised, 10 steps): 41 s on 16 vCPUs (AMD EPYC).", "PBEsol+U single point with band energies, 3 runs (20 atoms, 140 k-points, spin-polarised): from 21 s (bands at 15 k-points) to 38 s (bands at 218 k-points) on 16 vCPUs (AMD EPYC), summing to 82 s.", "PBEsol+U DFPT permittivity and Born charges with their ground state (20 atoms, 140 k-points, further k-points of its own for the field's response, spin-polarised): 6.8 min on 16 vCPUs (AMD EPYC).", "phono3py and FourPhonon, phonon Boltzmann transport with three-phonon scattering and randomly sampled four-phonon processes, after a fit of force constants to given forces (20 atoms, 315 three-phonon q-points): 15 min on 16 vCPUs (AMD EPYC).", "Together these used 26 vCPU-hours."]}}